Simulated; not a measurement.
{"material": "amorphous SiO₂/largely crystalline HfO₂ with an oxide layer of 50% Ba and 50% Th", "family": "dipole layers between amorphous silica and largely crystalline hafnia", "design": {"dopant": "Ba", "codopant": "Th", "share": 50}, "added_cations_1e14_per_cm2": {"Ba": 3.63, "Th": 3.63}, "method": "Learned potentials made this structure. NEP89 quenched the two films, and PET-MAD relaxed them, and then, with every mass set to 25 u, melted the middle of the stack at 5000 K, held it at 3200 K for 4.5 ps, cooled it to 1400 K in 9 ps and then to 100 K, and relaxed it. r²SCAN at 500 eV (PAW, Γ point, dipole correction) then relaxed it for up to 12 steps, towards 0.12 eV/Å. Atoms tagged 0 stayed where the potentials put them, and those tagged 2 moved as one body. The undoped stacks' and crystalline oxides' values were calculated beforehand in the DFT code, with the same PAW files. A threshold shift is the vacuum step of a blank, which is the same stack with a layer of HfO₂, less this stack's.", "check_against_measurements": "This method missed its check: for six elements, differences between mean shifts were 0.32 V off, where 0.25 was allowed and predicting no change gives 0.44. That supports a large change's direction, and not its size. The other quantities are unchecked. No measured shift was compared for Ba. No measured shift was compared for Th.", "limits": "There is no silicon channel, gate metal or fixed charge, and the layer was put at the interface by hand. The potentials have no explicit long-range electrostatics. PET-MAD's energies favour large dipoles more than r²SCAN's do, so it probably exaggerates differences between layers. The slab's free faces can set its gap. The melt's height is fixed by an assumed volume for each oxide, which the added thickness mostly repeats.", "note": "This is one small glass. Its step scatters from glass to glass by 0.6 to 1.2 V, depending on the layer, so only the mean of many is a prediction. A state's shares are as the DFT code divides it among the atoms, and another division would give other shares.", "zero_of_the_shifts": "The blank only adds HfO₂ to HfO₂, which should shift nothing, yet its vacuum step lies 0.26 ± 0.05 V from that of the stack with no layer, for an unknown cause. So the zero of these shifts is unsure by about that much, and those from the blank were mostly more negative than the measured ones.", "threshold_shift_of_all_cells_V": {"mean": -1.018, "standard_error": 0.074, "cells": 128, "mean_from_the_stack_with_no_layer": -0.753}, "r2SCAN": {"vacuum_step_hafnia_less_silica_eV": 0.141, "slab_gap_eV": 3.774, "highest_filled_state_shares": {"O": 0.95, "Si": 0.0, "Hf": 0.05, "Th": 0.0, "Ba": 0.0}, "lowest_empty_state_shares": {"O": 0.6, "Si": 0.16, "Hf": 0.07, "Th": 0.11, "Ba": 0.07}, "threshold_shift_V": -1.785, "largest_force_left_eV_per_angstrom": 0.099, "dopants": {"Ba": {"effective_coordination_number": 6.84, "oxygen_bond_angstrom": 2.773, "share_of_its_oxygens_on_Si": 0.48, "share_of_its_oxygens_on_Hf": 0.72}, "Th": {"effective_coordination_number": 6.8, "oxygen_bond_angstrom": 2.39, "share_of_its_oxygens_on_Si": 0.6, "share_of_its_oxygens_on_Hf": 0.56}}, "Si_O_Si_bridges": 39, "oxygens_on_one_Si": 18, "O_O_bonds": 0}, "structure_from_the_learned_potentials": {"cell_angstrom": [10.5, 10.5, 30.0], "elements": "O O O O O O Si Si Si O O O Si O Si Si Si Si O O O O O Si O O O Si O O Si O O O Si O O O Si O O Si O O O O O Si Si O Si O O O O O Si O O Si O Si O Si Si Si O O Si O O O O Hf Hf O Hf Hf O O Hf O O O Hf O O O O O O O Hf O Hf O O O O O Hf Hf O O O Hf Hf Hf O Hf O Hf O O O Hf O Hf O O O O O Hf O O O O O Hf O O Hf O Hf O O O Hf O O Hf Hf O O O O O Th O O O Ba O Ba Th O O Th O Th Ba O Ba", "tags": "11001100000011010001100001110101101101101100000100001011100001010101011112222112122221212122212121222122211211112112121221211112221211111111221211111111111111111111", "positions_angstrom": [[2.569, 4.748, 13.126], [3.87, 5.369, 10.986], [2.245, 6.961, 6.27], [9.739, 0.756, 5.483], [10.074, 1.128, 10.07], [7.774, 10.4, 9.682], [4.377, 3.445, 7.051], [8.325, 4.834, 6.831], [2.793, 5.748, 7.198], [3.972, 4.904, 6.419], [1.731, 2.239, 9.121], [9.006, 8.667, 5.811], [3.039, 1.582, 12.534], [5.1, 8.386, 13.11], [6.05, 4.673, 9.059], [8.775, 0.491, 10.792], [5.438, 9.182, 6.887], [8.047, 7.608, 6.608], [8.058, 1.578, 7.254], [1.804, 1.636, 11.504], [8.026, 6.302, 12.76], [2.16, 9.079, 8.02], [0.265, 2.458, 7.06], [9.608, 6.411, 8.842], [4.755, 3.789, 8.611], [6.88, 4.011, 10.252], [4.107, 2.838, 12.204], [0.18, 9.185, 11.871], [3.973, 8.956, 6.212], [8.718, 0.607, 14.273], [6.451, 1.424, 7.131], [3.664, 0.044, 12.407], [8.934, 7.609, 14.66], [10.213, 9.863, 7.69], [1.089, 5.749, 17.146], [0.086, 3.582, 10.808], [1.187, 9.284, 5.613], [5.726, 6.237, 9.485], [9.48, 6.764, 13.405], [9.506, 5.06, 7.944], [9.37, 6.01, 10.358], [4.042, 4.485, 12.442], [5.422, 9.258, 8.53], [1.712, 4.614, 7.67], [3.032, 2.526, 6.937], [6.487, 8.022, 6.481], [5.645, 2.652, 6.419], [4.242, 6.636, 9.938], [9.346, 2.083, 6.394], [3.34, 6.514, 8.51], [2.411, 8.58, 6.484], [6.914, 4.845, 7.678], [9.177, 9.756, 11.736], [8.411, 7.38, 8.217], [3.941, 8.024, 10.795], [8.241, 1.682, 11.792], [0.767, 2.175, 10.417], [0.404, 7.352, 8.613], [8.251, 6.157, 5.894], [1.647, 2.975, 7.692], [6.047, 0.08, 6.328], [4.561, 9.254, 11.854], [5.942, 1.275, 8.664], [8.61, 1.924, 13.443], [10.173, 9.781, 6.069], [6.166, 10.371, 9.469], [8.738, 3.546, 5.91], [5.616, 10.082, 10.947], [0.667, 8.96, 8.634], [2.053, 6.967, 17.599], [5.242, 5.132, 13.298], [1.023, 9.88, 13.018], [1.929, 4.529, 20.915], [2.062, 4.364, 22.985], [9.06, 4.358, 22.991], [0.311, 0.223, 22.693], [0.316, 6.948, 24.086], [6.185, 6.447, 17.678], [3.559, 6.57, 19.887], [7.314, 5.473, 22.706], [7.152, 3.53, 20.325], [7.314, 0.224, 22.7], [5.565, 5.804, 24.517], [0.295, 2.944, 22.502], [3.812, 1.695, 24.086], [7.133, 1.816, 19.547], [2.061, 0.555, 24.503], [0.753, 2.738, 15.976], [5.559, 2.992, 24.47], [8.391, 3.134, 17.2], [2.071, 8.248, 24.449], [3.83, 8.197, 22.498], [0.307, 1.696, 24.085], [8.872, 4.493, 20.074], [3.821, 6.95, 24.085], [9.1, 9.547, 20.823], [9.066, 8.245, 24.463], [3.753, 9.71, 18.708], [2.067, 5.808, 24.509], [2.054, 2.994, 24.452], [5.566, 9.609, 22.981], [2.156, 9.221, 17.458], [9.062, 0.55, 24.511], [3.815, 0.224, 22.691], [5.571, 8.246, 24.461], [7.414, 8.644, 20.126], [3.929, 8.483, 20.32], [5.565, 4.359, 22.994], [6.672, 8.283, 16.376], [5.426, 9.647, 17.397], [2.064, 9.273, 20.838], [8.172, 1.237, 17.924], [5.557, 0.549, 24.509], [5.071, 6.12, 16.043], [2.383, 1.994, 13.975], [7.31, 1.696, 24.093], [0.446, 9.154, 18.669], [9.062, 9.609, 22.984], [1.827, 0.674, 17.067], [9.069, 5.802, 24.515], [3.82, 2.945, 22.505], [7.582, 9.754, 18.497], [3.818, 5.472, 22.701], [1.438, 2.41, 18.147], [5.61, 7.993, 18.843], [7.625, 3.181, 13.693], [9.341, 0.099, 16.651], [9.053, 2.993, 24.469], [7.308, 2.942, 22.508], [2.064, 9.613, 22.978], [6.239, 0.906, 16.927], [0.312, 5.47, 22.7], [3.588, 4.579, 20.021], [8.106, 7.1, 18.911], [0.432, 0.065, 20.126], [0.886, 8.892, 15.86], [9.998, 1.445, 18.894], [5.657, 9.375, 20.9], [1.094, 3.776, 14.329], [6.627, 4.703, 18.592], [0.31, 8.195, 22.5], [7.318, 6.949, 24.092], [8.81, 4.885, 18.005], [7.32, 8.194, 22.503], [3.883, 9.096, 16.229], [1.827, 1.398, 19.8], [0.742, 9.153, 10.292], [5.404, 4.274, 20.892], [8.482, 4.275, 11.681], [7.662, 5.8, 16.432], [1.522, 5.286, 15.657], [10.074, 6.396, 17.19], [0.606, 6.748, 20.312], [0.585, 4.478, 18.117], [1.333, 5.838, 10.982], [0.476, 0.551, 15.036], [10.137, 2.586, 13.442], [3.134, 3.541, 18.389], [9.096, 8.456, 16.919], [10.28, 5.33, 13.446], [6.446, 6.931, 14.436], [2.748, 7.416, 14.632], [10.497, 7.625, 12.42], [6.023, 3.273, 15.842]]}, "structure_after_r2SCAN": {"cell_angstrom": [10.5, 10.5, 30.0], "elements": "O O O O O O Si Si Si O O O Si O Si Si Si Si O O O O O Si O O O Si O O Si O O O Si O O O Si O O Si O O O O O Si Si O Si O O O O O Si O O Si O Si O Si Si Si O O Si O O O O Hf Hf O Hf Hf O O Hf O O O Hf O O O O O O O Hf O Hf O O O O O Hf Hf O O O Hf Hf Hf O Hf O Hf O O O Hf O Hf O O O O O Hf O O O O O Hf O O Hf O Hf O O O Hf O O Hf Hf O O O O O Th O O O Ba O Ba Th O O Th O Th Ba O Ba", "tags": "11001100000011010001100001110101101101101100000100001011100001010101011112222112122221212122212121222122211211112112121221211112221211111111221211111111111111111111", "positions_angstrom": [[2.506, 4.649, 13.014], [3.862, 5.331, 10.935], [2.245, 6.961, 6.27], [9.739, 0.756, 5.483], [10.032, 1.1, 9.984], [7.762, 10.322, 9.596], [4.377, 3.445, 7.051], [8.325, 4.834, 6.831], [2.793, 5.748, 7.198], [3.972, 4.904, 6.419], [1.731, 2.239, 9.121], [9.006, 8.667, 5.811], [2.97, 1.513, 12.472], [5.035, 8.318, 13.055], [6.05, 4.673, 9.059], [8.746, 0.437, 10.706], [5.438, 9.182, 6.887], [8.047, 7.608, 6.608], [8.058, 1.578, 7.254], [1.713, 1.537, 11.47], [7.973, 6.247, 12.649], [2.16, 9.079, 8.02], [0.265, 2.458, 7.06], [9.608, 6.411, 8.842], [4.755, 3.789, 8.611], [6.858, 3.978, 10.23], [4.036, 2.75, 12.093], [0.154, 9.135, 11.817], [3.973, 8.956, 6.212], [8.591, 0.51, 14.128], [6.451, 1.424, 7.131], [3.622, -0.002, 12.352], [8.858, 7.556, 14.552], [10.213, 9.863, 7.69], [0.948, 5.575, 17.002], [0.062, 3.55, 10.748], [1.187, 9.284, 5.613], [5.729, 6.238, 9.474], [9.414, 6.715, 13.309], [9.506, 5.06, 7.944], [9.368, 5.987, 10.342], [3.984, 4.388, 12.355], [5.422, 9.258, 8.53], [1.712, 4.614, 7.67], [3.032, 2.526, 6.937], [6.487, 8.022, 6.481], [5.645, 2.652, 6.419], [4.241, 6.618, 9.925], [9.346, 2.083, 6.394], [3.34, 6.514, 8.51], [2.411, 8.58, 6.484], [6.914, 4.845, 7.678], [9.154, 9.698, 11.643], [8.411, 7.38, 8.217], [3.916, 8.011, 10.742], [8.144, 1.605, 11.674], [0.721, 2.134, 10.378], [0.404, 7.352, 8.613], [8.251, 6.157, 5.894], [1.647, 2.975, 7.692], [6.047, 0.08, 6.328], [4.53, 9.221, 11.82], [5.942, 1.275, 8.664], [8.485, 1.84, 13.331], [10.173, 9.781, 6.069], [6.151, 10.364, 9.468], [8.738, 3.546, 5.91], [5.618, 10.056, 10.947], [0.667, 8.96, 8.634], [1.844, 6.835, 17.48], [5.187, 4.999, 13.22], [1.002, 9.816, 12.958], [1.739, 4.323, 20.7], [1.871, 4.16, 22.774], [8.868, 4.153, 22.78], [0.119, 0.018, 22.482], [0.124, 6.743, 23.875], [6.019, 6.276, 17.524], [3.412, 6.36, 19.694], [7.122, 5.269, 22.495], [6.989, 3.356, 20.135], [7.122, 0.02, 22.489], [5.373, 5.599, 24.306], [0.103, 2.74, 22.291], [3.62, 1.49, 23.875], [6.959, 1.652, 19.363], [1.869, 0.35, 24.292], [0.585, 2.601, 15.837], [5.368, 2.788, 24.26], [8.216, 2.944, 16.982], [1.879, 8.043, 24.238], [3.638, 7.992, 22.287], [0.115, 1.491, 23.874], [8.707, 4.32, 19.852], [3.629, 6.745, 23.874], [8.907, 9.352, 20.627], [8.875, 8.04, 24.252], [3.605, 9.546, 18.549], [1.875, 5.603, 24.298], [1.862, 2.79, 24.241], [5.374, 9.405, 22.77], [2.007, 9.087, 17.322], [8.871, 0.345, 24.3], [3.623, 0.02, 22.48], [5.379, 8.041, 24.25], [7.215, 8.451, 19.956], [3.748, 8.279, 20.137], [5.374, 4.154, 22.783], [6.532, 8.124, 16.249], [5.279, 9.494, 17.252], [1.874, 9.07, 20.621], [8.0, 1.063, 17.748], [5.365, 0.345, 24.298], [4.891, 5.992, 15.9], [2.318, 1.931, 13.909], [7.118, 1.491, 23.882], [0.248, 8.997, 18.478], [8.87, 9.404, 22.773], [1.68, 0.541, 16.924], [8.877, 5.598, 24.304], [3.628, 2.741, 22.294], [7.392, 9.598, 18.344], [3.626, 5.267, 22.49], [1.286, 2.244, 18.042], [5.442, 7.808, 18.69], [7.502, 3.094, 13.584], [9.176, -0.074, 16.49], [8.861, 2.788, 24.258], [7.116, 2.738, 22.297], [1.872, 9.409, 22.767], [6.071, 0.748, 16.748], [0.12, 5.266, 22.489], [3.422, 4.377, 19.857], [7.954, 6.926, 18.711], [0.235, -0.114, 19.974], [0.776, 8.782, 15.705], [9.815, 1.264, 18.745], [5.466, 9.198, 20.704], [1.009, 3.649, 14.232], [6.469, 4.513, 18.38], [0.118, 7.99, 22.289], [7.126, 6.745, 23.882], [8.649, 4.685, 17.789], [7.128, 7.989, 22.292], [3.728, 8.956, 16.083], [1.653, 1.206, 19.662], [0.758, 9.157, 10.268], [5.245, 4.09, 20.693], [8.474, 4.213, 11.663], [7.482, 5.639, 16.227], [1.497, 5.109, 15.552], [9.912, 6.157, 16.902], [0.401, 6.528, 20.127], [0.442, 4.319, 17.981], [1.322, 5.78, 10.944], [0.326, 0.429, 14.947], [10.001, 2.532, 13.293], [2.998, 3.342, 18.217], [8.978, 8.279, 16.836], [10.216, 5.28, 13.36], [6.35, 6.798, 14.338], [2.643, 7.264, 14.532], [10.457, 7.574, 12.345], [5.811, 3.122, 15.71]]}, "run_times": ["melt and quench of 2 cells with the learned potential PET-MAD, 64 runs (164 atoms): 2,105 to 6,146 s each on 4 vCPUs (AMD EPYC, Intel Xeon).", "r²SCAN relaxation, 128 runs (164 atoms): 163 to 2,644 s each on 16 vCPUs (AMD EPYC, Intel Xeon).", "HSE06 single point, 4 runs (164 atoms): 470 to 730 s each on 16 vCPUs (AMD EPYC, Intel Xeon)."]}